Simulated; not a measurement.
{"formula": "RbNi(SeO4)2", "space_group": "R-3", "property": "relaxed structure and formation energy", "method": {"name": "r²SCAN+U (U = 2.4 eV on Ni)", "program": "dft", "known_error": "On oxides and halides with a U in our tests, it missed measured formation enthalpies by 0.03 eV per atom and volumes by 1% on average. Its competing phases and elements may have used any of our builds. Put on one zero, their energies agreed within 0.13 meV per atom in nine of ten, but about one magnetic run in fifty ended in another state."}, "notes": ["A learned potential took the relaxation's first steps, and DFT finished it. No distortion of lower symmetry was looked for, except any that an order of spins or orbitals brings, so the crystal may be unstable against one.", "The hull is built from a list of measured and predicted phases of these elements, in the same method. Most of those were relaxed by a learned potential and then loosely by DFT, which in a few left the potential's cell as it was.", "The energies of the metals with a U, and of O₂, F₂ and Cl₂, each have a shift that is fitted to measured formation enthalpies.", "A label such as O1 counts that element's sites, in the structure's order.", "The formation energy is relative to bcc Rb, Ni's fitted energy, trigonal Se and O₂'s fitted energy.", "Our list of phases has no other structure of this formula, so none was compared.", "Its gap is called direct or indirect in the zone of the magnetic cell, which is twice as large as the crystal's primitive cell and folds its bands.", "In our tests on oxides, the gap in r²SCAN with a U missed measured ones by 0.5 eV on average, and was about as often too wide as too narrow.", "r²SCAN+U can choose the wrong magnetic order, or give one to a crystal that really has none."], "caution": "Some of these results are doubtful; see the notes after them.", "values": {"formation_energy_eV_per_atom": -1.031, "energy_above_hull_meV_per_atom": 60, "band_gap_eV": 0.81, "gap_is_direct": false, "least_direct_gap_eV": 0.87, "density_g_per_cm3": 4.01, "volume_Å3_per_atom": 14.85, "magnetic_order": "antiferromagnetic", "kind_of_order_is_decided_in_this_method": false, "net_moment_μB_per_formula_unit": 0.0, "dimensions_of_bonding": 3, "is_polar": false, "nearest_neighbours_Å": {"Se–O": 1.62, "Ni–O": 1.96, "Rb–O": 3.0}, "neighbours": {"Rb": "12 O (6 at 3.00 and 6 at 3.60 Å)", "Ni": "6 O at 1.96 Å [NiO₆ octahedron]", "Se": "4 O (1 at 1.62 and 3 at 1.66 Å) [SeO₄ tetrahedron]", "O1": "1 Se at 1.62 Å and 3 Rb at 3.00 Å", "O2": "1 Se at 1.66 Å, 1 Ni at 1.96 Å (Se–O–Ni 129°) and 1 Rb at 3.60 Å"}, "shortest_distances_of_other_pairs_Å": {"Rb–Se": 3.87}, "lowest_mixture_of_other_formulas": [{"formula": "NiSeO4", "space_group": "Cmcm", "share_of_atoms": 0.5, "formation_energy_eV_per_atom": -0.986, "structure_is_from": "the Materials Project"}, {"formula": "Rb2Se2O7", "space_group": "C2/c", "share_of_atoms": 0.458, "formation_energy_eV_per_atom": -1.304, "structure_is_from": "the Materials Project"}, {"formula": "O2", "share_of_atoms": 0.042}], "energy_above_that_mixture_meV_per_atom": 60}, "structure": {"cell": {"a": 4.875, "c": 25.963}, "sites": [["Rb", "3a", 0, 0, 0], ["Ni", "3b", 0, 0, 0.5], ["Se", "6c", 0, 0, 0.2311], ["O", "6c", 0, 0, 0.2935], ["O", "18f", 0.002, 0.3545, 0.1217]], "relaxed_in": "r²SCAN+U (U = 2.4 eV on Ni)", "before_relaxation": {"source": "a calculated one from the Alexandria database", "space_group": "R-3", "cell": {"a": 5.004, "c": 26.407}, "sites": [["Rb", "3a", 0, 0, 0], ["Ni", "3b", 0, 0, 0.5], ["Se", "6c", 0, 0, 0.2312], ["O", "6c", 0, 0, 0.2937], ["O", "18f", 0.0005, 0.36, 0.1219]]}}, "notes_on_the_results": {"notes": ["The lowest orders that were compared lie within 1 meV per magnetic atom of each other, so in this method the crystal would order only below about 10 K, if at all, unless other pairs of spins couple more strongly.", "Through its 6 O, Ni shares corners with 6 Se. Through its 4 O, Se shares corners with 3 Ni. That count leaves out Rb.", "The magnetic order is undecided, since the lowest states are too close to rank with confidence.", "A distortion to a lower symmetry strains the crystal by up to 2.5% and shifts atoms by up to 0.08 Å, which is averaged out in the structure that is given. Before that averaging, Ni has 6 O (2 at 1.89, 2 at 1.90 and 2 at 2.08 Å).", "Occupations of the d shells' natural orbitals, out of 1 for each spin, with U = 2.4 eV on Ni: Ni, majority 1.00 × 2, 0.99 × 2, 0.63 and minority 1.00, 0.99 × 2, 0.30, 0.19.", "The electrons with a U may settle in several states, and this is the lowest that a search found in this cell."]}, "run_times": {"relaxation_and_ground_state": ["The learned potential PET-OMat, first guess at the structure, which DFT may not use (12 atoms): 8 s on 4 vCPUs (AMD EPYC).", "r²SCAN+U single point, 9 runs: from 9 s (12 atoms, 50 k-points, spin-polarised) to 25 s (24 atoms, 16 k-points, spin-polarised, light settings) on 4 vCPUs (Intel Xeon), summing to 2.5 min.", "r²SCAN+U single point, 35 runs (spin-polarised): from 8 s (12 atoms, 256 k-points, light settings) to 68 s (24 atoms, 128 k-points) on 16 vCPUs (Intel Xeon), summing to 14 min.", "r²SCAN+U search for the lowest filling of the orbitals, 3 runs (spin-polarised, light settings): from 18 s (12 atoms, 18 k-points) to 93 s (12 atoms, 16 k-points) on 4 vCPUs (Intel Xeon), summing to 2.3 min.", "r²SCAN+U relaxation, 4 runs (spin-polarised): from 29 s (12 atoms, 108 k-points, 7 steps) to 90 s (12 atoms, 224 k-points, 16 steps) on 16 vCPUs (Intel Xeon), summing to 3.8 min.", "r²SCAN+U single point (24 atoms, 100 k-points, spin-polarised, light settings): 58 s on 16 vCPUs (Intel Xeon).", "r²SCAN+U single point with band energies, 2 runs (24 atoms, 128 k-points, spin-polarised): 83 s (bands at 214 k-points) and 1.8 min (bands at 75 k-points) on 16 vCPUs (Intel Xeon).", "Together these used 6.2 vCPU-hours."]}}